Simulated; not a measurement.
{"formula": "CeYCu2O2Te2", "space_group": "P4mm", "property": "refractive index and optical absorption", "method": {"name": "r²SCAN by independent particles, moved to HSE06's gap, without excitons, local fields, phonons or spin–orbit coupling", "program": "dft", "known_error": "We have no test on magnets, and in our tests on 54 other crystals with direct gaps over 1.2 eV, it missed the refractive index measured below the gap by 3% on average."}, "notes": ["Spin–orbit coupling, which is left out, splits a partly filled f shell, and may change the gap and this spectrum markedly.", "The onsets share the error of HSE06's gap. We have no test on such magnets, and in our tests on 44 magnetic insulators of 3d metals HSE06 missed the measured gap by 0.7 eV on average.", "The remaining notes are on the crystal's structure and ground state.", "r²SCAN leaves the 4f electron of trivalent Ce at the Fermi level, which can make an insulator a metal. A partly filled 4f shell has several states in r²SCAN, and a calculation can end in one that is up to 0.1 eV per atom above the lowest.", "Beside the open 4f shell of trivalent Ce, Eu or Yb, the gap in r²SCAN usually opens at the 4f levels, and was 4 to 8 times too narrow in our tests on five oxides.", "r²SCAN can choose the wrong magnetic order, or give one to a crystal that really has none."], "caution": "Some of these results are doubtful; see the notes after them.", "structure": {"cell": {"a": 4.062, "c": 9.373}, "sites": [["Ce", "1a", 0, 0, 0], ["Y", "1b", 0.5, 0.5, 0.2384], ["Cu", "2c", 0.5, 0, 0.6213], ["O", "2c", 0.5, 0, 0.1294], ["Te", "1a", 0, 0, 0.4399], ["Te", "1b", 0.5, 0.5, 0.8013]], "relaxed_in": "r²SCAN", "starting_structure": "a calculated one from the Open Quantum Materials Database"}, "values": {"refractive_index_at_long_wavelengths": 2.61, "electronic_permittivity": 6.8, "refractive_index_at_589_nm": 2.77, "refractive_index_at_589_nm_by_polarisation": {"across c": 2.79, "along c": 2.72}, "birefringence_at_long_wavelengths": 0.053, "birefringence_at_589_nm": 0.086, "abbe_number": null, "onset_of_direct_absorption_at_1_per_μm_eV": 2.66, "onset_above_band_gap_eV": 0.65, "onset_of_direct_absorption_at_10_per_μm_eV": 3.89, "direct_absorption_at_589_nm_per_μm": 0, "efficiency_of_an_ideal_solar_cell_0.5_μm_thick_by_direct_absorption_percent": 6.7}, "ground_state": {"method": "r²SCAN", "program": "dft", "energy_above_hull_meV_per_atom": 37, "magnetic_order": "antiferromagnetic", "kind_of_order_is_decided_in_this_method": false}, "notes_on_the_results": {"notes": ["Every transition is moved up by 1.66 eV, which makes the least direct gap 2.33 eV, as in HSE06. The band gap in HSE06 is 2.01 eV, and without phonons nothing is absorbed between the two.", "The transition across r²SCAN's least direct gap is forbidden or nearly so: its Kane energy 2|p|²/m is under 0.01 eV. The first transition at that point whose mean Kane energy is 1 eV or more lies 1.33 eV higher.", "Direct absorption that is under 1 per μm, but can still matter in a thick piece, begins at the least direct gap of 2.33 eV.", "Some polarisation reaches 1 per μm at 2.64 eV, and at 3.06 eV all of them do, a spread of 0.42 eV. By axis, it is first reached at 2.65 eV across c and 3.06 eV along c. In between, the strongest absorption falls back to 0.23 per μm, at 2.79 eV.", "Up to 9 eV, the mean ε₂, smoothed by 0.1 eV, has peaks of 1.2 at 3.1 eV, 10 at 5.4 eV and 9.6 at 7.5 eV.", "The mean index rises by 0.1488 from 656 to 486 nm, for an Abbe number of 11.9, which doesn't count, since the crystal absorbs at or near those wavelengths.", "Sunlight (AM1.5G) offers 14.4 mA/cm² above the band gap of 2.01 eV, of which a film 500 nm thick on a mirror, with no reflection at its front, absorbs 4.3 by direct transitions. With only the radiative loss of a perfect absorber with that gap, a film's efficiency would be 6.7%. With so indirect a gap a real film also absorbs with a phonon's help, as silicon does, and could be far more efficient. That is as uncertain as the absorption near the edge.", "The shift exceeds the gap that it corrects, so the strength of the absorption near the edge is uncertain. Where that absorption is strong, the index is uncertain too, even at long wavelengths. In a magnet one shift for all transitions is crude, and those within an ion's own shell, which colour many such crystals, are missing. Its magnetic order, with its orbitals, has less symmetry than the given structure, and so adds to any difference between polarisations. Domains, or warmth, would average that part out. If p, d or f levels of Te form a band edge, spin–orbit coupling mixes them, which can brighten a weak or forbidden transition, though not one that parity forbids, and can shrink the spread between polarisations. r²SCAN misplaces the f levels of Ce, so the transitions from or to them are unreliable.", "The order of its spins splits polarisations that the given structure makes alike, so the spread of the onsets is unsure, and the birefringence may owe something to that order.", "The remaining notes are on the crystal's structure and ground state.", "The magnetic order is undecided, since the states that were compared may fill their orbitals differently."]}, "run_times": {"this_property": ["HSE06 single point with band energies (16 atoms, 32 k-points, bands at 2 k-points, spin-polarised): 6.7 min on 16 vCPUs (AMD EPYC).", "r²SCAN single point with independent-particle optics, 2 runs (16 atoms, 120 k-points, spin-polarised): 1.8 min (1 k-point for the optics, 57 empty bands) and 41 min (95 empty bands, k·p interpolation between the k-points) on 16 vCPUs (Intel Xeon).", "Together these used 13 vCPU-hours."]}}